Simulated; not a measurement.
{"formula": "Co(OH)2", "space_group": "C2/m", "property": "orbital make-up of the electronic states", "method": {"name": "r²SCAN+U+rVV10 (U = 2.3 eV on Co), with Löwdin's projections of the states", "program": "our DFT code", "known_error": "In our tests on eleven compounds of Cr to Ni, VASP's U, which acts on other orbitals than our DFT code's, gave the d states 1 to 9 points more of the valence edge, in one made the lowest empty state another band's, and moved the d states' centre up by up to 0.4 eV and the anion's p down by up to 0.6 in the five where those were compared, while another choice of orbitals often changes a share by 10 to 60% of itself."}, "notes": ["Our DFT code projects the states on free atoms' orbitals, made orthogonal by Löwdin's method, and our own script averages over energy, so counts and shares are approximate.", "A shell's centre is the mean energy of the middle 80% of its filled states, over all its element's atoms, and its marks are the means around their 10% and 90% points. Its count includes its share of the bonds, so a formally empty shell has one too.", "What a shell has below the lowest energy that is counted, as in the 2s bands of N, O and F, is left out, so its count can be short.", "Energies are from the valence-band top, and states are counted down to −12 eV. A shell may have gaps between its marks, so its centre is a mean and needn't be a level. Weight in a distant band can pull a mark far out, and the centre too.", "The U lowers the filled states of the shell that it acts on and raises the empty ones, so these figures depend on its size.", "The shares of the highest filled and the lowest empty state are means over any states that are degenerate with them. Those within 0.3 eV can differ, since a flatter band nearby can outweigh that state.", "The rest of the states lies in shells that aren't named, such as most elements' outer s, or in no orbital, as between the atoms. At the lowest empty state it is so large that the named shells are a poor description. Most metals' empty p shells aren't projected on, so their neighbours' counts and shares take in part of that weight.", "The remaining notes are on the crystal's structure and ground state.", "In our tests on oxides, the gap in r²SCAN with a U missed measured ones by 0.5 eV on average, and was about as often too wide as too narrow.", "r²SCAN+U+rVV10 can choose the wrong magnetic order, or give one to a crystal that really has none.", "With a U, an order of the d orbitals can distort a crystal far more than it really does."], "caution": "The crystal's structure or ground state is in some doubt; see the notes after the results.", "structure": {"cell": {"a": 5.503, "b": 3.165, "c": 4.53, "beta": 91.09}, "sites": [["Co", "2a", 0, 0, 0], ["O", "4i", 0.3349, 0, 0.7691], ["H", "4i", 0.3355, 0, 0.5563]], "relaxed_in": "r²SCAN+U+rVV10 (U = 2.3 eV on Co)", "starting_structure": "a calculated one from the Materials Project"}, "values": {"filled_shells": {"Co 3d": {"electrons_per_atom": 7.2, "centre_eV": -2.42, "lower_mark_eV": -5.4, "upper_mark_eV": -0.4}, "O 2p": {"electrons_per_atom": 5.2, "centre_eV": -4.15, "lower_mark_eV": -7.5, "upper_mark_eV": -1.2}, "H 1s": {"electrons_per_atom": 0.3, "centre_eV": -6.92, "lower_mark_eV": -8.1, "upper_mark_eV": -3.5}}, "shares_within_0.3_eV_of_the_valence_band_top_percent": {"Co 3d": 60, "O 2p": 38, "the rest": 1}, "shares_within_0.3_eV_of_the_conduction_band_bottom_percent": {"Co 3d": 94, "O 2p": 2, "H 1s": 1, "the rest": 3}, "shares_of_the_highest_filled_state_percent": {"O 2p": 61, "Co 3d": 38, "the rest": 1}, "shares_of_the_lowest_empty_state_percent": {"H 1s": 22, "Co 3d": 12, "O 2p": 1, "the rest": 64}}, "ground_state": {"method": "r²SCAN+U+rVV10", "program": "our DFT code", "energy_above_hull_meV_per_atom": 0, "magnetic_order": "antiferromagnetic"}, "notes_on_the_results": {"notes": ["The remaining notes are on the crystal's structure and ground state.", "The crystal's relaxation began in space group P-3m1 with 5 atoms in the primitive cell, and didn't keep that symmetry.", "The electrons with a U may settle in several states, and this is the lowest that a search found in this cell."]}, "run_times": {"this_property": ["Our DFT code, r²SCAN+U+rVV10 single point with density of states (10 atoms, 243 k-points, 2,400-point k-mesh for the density of states, spin-polarised): 25 s on 16 vCPUs (AMD EPYC)."]}}